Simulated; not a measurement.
{"formula": "MgCdSeS", "space_group": "R3m", "property": "electronic permittivity and Born charges", "method": {"name": "HSE06 perturbation theory, with the ions held, on the structure from r²SCAN+rVV10", "program": "dft", "known_error": "In our tests of HSE06 on 19 crystals without moments, the electronic permittivity was typically 2% from the measured one, and at worst 35% too low."}, "notes": ["Those differ slightly, which adds to the error of any difference between the runs, and can by itself fail a check.", "The indices and the reflectance, at normal incidence, hold well below the gap and above the vibrations, and the polarisability is by Clausius and Mossotti's relation. A single permittivity is a mean over directions, and the single index and the reflectance follow from the mean electronic permittivity. The principal indices are listed lowest first, and the birefringence is their spread.", "Tensors have x along a and y in the plane of a and b, and a Born tensor is that of the atom at its site's listed position, with a row for each direction of the field.", "The structure's stability wasn't tested in HSE06.", "The remaining notes are on the crystal's structure and ground state.", "The gap in r²SCAN+rVV10 is typically 20 to 30% too narrow, by our tests."], "caution": "Some of these results are doubtful; see the notes after them.", "structure": {"cell": {"a": 4.15, "c": 20.441}, "sites": [["Mg", "3a", 0, 0, 0], ["Cd", "3a", 0, 0, 0.4907], ["Se", "3a", 0, 0, 0.8745], ["S", "3a", 0, 0, 0.3667]], "relaxed_in": "r²SCAN+rVV10", "starting_structure": "a calculated one from the Alexandria database"}, "values": {"electronic_permittivity": 4.78, "refractive_index": 2.19, "principal_refractive_indices": [2.17, 2.194, 2.194], "birefringence": 0.024, "reflectance_below_the_gap": 0.139, "electronic_polarisability_Å3_per_formula_unit": 13.5, "electronic_permittivity_tensor": [[4.81, 0, 0], [0, 4.81, 0], [0, 0, 4.71]], "born_charges_e": [{"site": "Mg", "mean": 1.99, "tensor": [[1.91, 0, 0], [0, 1.91, 0], [0, 0, 2.16]]}, {"site": "Cd", "mean": 2.06, "tensor": [[2.12, 0, 0], [0, 2.12, 0], [0, 0, 1.93]]}, {"site": "Se", "mean": -2.02, "tensor": [[-2.07, 0, 0], [0, -2.07, 0], [0, 0, -1.93]]}, {"site": "S", "mean": -2.03, "tensor": [[-1.96, 0, 0], [0, -1.96, 0], [0, 0, -2.16]]}]}, "ground_state": {"method": "r²SCAN+rVV10", "program": "dft", "energy_above_hull_meV_per_atom": 68, "magnetic_order": "none"}, "notes_on_the_results": {"notes": ["The field's k-mesh was a little too coarse. So HSE06's response is corrected by two thirds of the change that r²SCAN shows from that mesh to a converged one, since HSE06's electronic permittivity changed by about that share in our tests. Uncorrected, the mean electronic permittivity is 4.66."]}, "run_times": {"this_property": ["HSE06 single point (4 atoms, 49 k-points): 10 s on 16 vCPUs (AMD EPYC).", "HSE06 DFPT permittivity and Born charges with their ground state (4 atoms, 49 k-points): 1.9 min on 16 vCPUs (AMD EPYC).", "r²SCAN DFPT permittivity and Born charges with their ground state (4 atoms, 49 k-points): 27 s on 4 vCPUs (AMD EPYC).", "r²SCAN DFPT permittivity and Born charges with their ground state (4 atoms, 196 k-points, further k-points of its own for the field's response): 42 s on 4 vCPUs (AMD EPYC).", "Together these used 38 vCPU-minutes."]}}